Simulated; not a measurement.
{"formula": "Ag2CdGeTeSe3", "space_group": "Cm", "property": "point defect", "of": {"defect": "Te vacancy"}, "method": {"name": "HSE06 supercell at one k-point, with the atoms held where r²SCAN+rVV10 left them after a search in PBEsol, and corrected for its size", "program": "VASP 6.6.1, with our DFT code for the band gap and the permittivities, and pydefect 0.10.1 for the correction", "known_error": "Seven anion vacancies' levels were 0.5 eV from measured ones on average."}, "notes": ["The remaining notes are on the crystal's structure and ground state.", "r²SCAN+rVV10 puts Cu's and Ag's filled d levels too high, so such a compound's gap is typically 0.6 to 1.1 eV too narrow, and can close."], "caution": "Some of these results are doubtful; see the notes after them.", "values": {"host_band_gap_eV": 0.7, "stable_charges": [0], "further_charges_may_be_stable": true, "transition_levels": []}, "structure": {"cell": {"a": 8.529, "b": 8.358, "c": 7.38, "beta": 124.12}, "sites": [["Ag", "4b", 0, 0.2287, 0], ["Cd", "2a", 0.4705, 0, 0.4801], ["Ge", "2a", 0.9653, 0, 0.4816], ["Te", "2a", 0.3313, 0, 0.7476], ["Se", "2a", 0.8499, 0, 0.7087], ["Se", "4b", 0.3644, 0.2721, 0.2451]], "relaxed_in": "r²SCAN+rVV10", "starting_structure": "a calculated one from the Open Quantum Materials Database"}, "ground_state": {"method": "r²SCAN+rVV10", "program": "our DFT code", "energy_above_hull_meV_per_atom": 40, "magnetic_order": "none"}, "notes_on_the_results": {"notes": ["Charges from +2 to 0 were calculated, in a supercell of 48 atoms whose images lie 11.2 Å apart. There, at one mean-value k-point, away from Γ, VASP relaxed six defect structures with PBEsol, and then, with r²SCAN+rVV10, the best at each charge that the defect held. A relaxation stops, often at its first step in the second functional, once it is predicted to gain under 4 meV more in the first or 8 meV in the second, and that gain is counted. One that runs out of steps may have up to 50 meV left. The size correction (after Kumagai and Oba) uses a static permittivity of 10.6 to 11.8 by axis, from our DFT code's perturbation theory with r²SCAN. That functional gives this crystal a direct gap of only 0.20 eV, so the permittivity is a rough one, from a coarse k-mesh that avoids the points of high symmetry.", "VASP then ran HSE06 on one of the defect's structures and on the perfect cell, with the atoms held. Those are the states that were stable in r²SCAN or might become so, and the hybrid hasn't tested any other charge. The valence-band top is the perfect cell's highest level, moved by r²SCAN's step from its k-point to the true top, and the gap of 0.7 eV is HSE06's by our DFT code. These values leave out spin–orbit coupling, which narrows the ground state's gap by 0.05 eV.", "The defect is neutral at every Fermi level, with no level found in the gap. No positive state was found to be stable in the gap. No negative state was found to be stable in the gap.", "Counting from the valence-band top, the study from r²SCAN+rVV10's energies, in the same gap, has no level in the gap.", "At a charge of 0, its nearest Ge (at first 2.59 Å away) moves about 0.4 Å inwards, its 2 nearest Ag (at first 2.77 Å away) move about 0.55 Å outwards, and its nearest Cd (at first 2.82 Å away) moves about 0.75 Å outwards.", "No run was made at a negative charge, since the search stops where PBEsol shows no level of the defect's own for more electrons, so such a state isn't ruled out."]}, "run_times": {"this_property": ["Our DFT code, r²SCAN single point, 2 runs (8 atoms): 15 s (45 k-points) and 33 s (180 k-points) on 4 vCPUs (Intel Xeon).", "Our DFT code, r²SCAN single point with band energies (8 atoms, 96 k-points, bands at 194 k-points): 19 s on 16 vCPUs (AMD EPYC).", "Our DFT code, r²SCAN single point with band energies, 3 runs (8 atoms): from 17 s (96 k-points, bands at 5 k-points) to 20 s (100 k-points, bands at 4 k-points) on 4 vCPUs, summing to 56 s.", "Our DFT code, HSE06 single point with band energies, 2 runs (8 atoms, 75 k-points): 2.3 min (bands at 1 k-point) and 3.0 min (bands at 5 k-points) on 16 vCPUs (AMD EPYC).", "Our DFT code, HSE06 single point (8 atoms, 75 k-points): 2.0 min on 16 vCPUs (AMD EPYC).", "Our DFT code, r²SCAN DFPT permittivity and Born charges with their ground state (8 atoms, 36 k-points): 2.0 min on 16 vCPUs (AMD EPYC).", "Our DFT code, r²SCAN DFPT Γ-point phonons with their ground state (8 atoms, 36 k-points): 11 min on 16 vCPUs (AMD EPYC).", "pydefect, finite-size charge corrections, 3 runs: 2 s each on 4 vCPUs (AMD EPYC), summing to 6 s.", "Its runs, timed or not, include those on the perfect crystal, and the semilocal search for the defect's structures."]}}